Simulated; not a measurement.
{"formula": "YMn2Ga5", "space_group": "I4/mmm", "property": "altermagnetism and spin splitting", "method": {"name": "r²SCAN", "program": "dft", "known_error": "Its classing of a given order agreed with a second analysis for all 137 antiferromagnets in our tests, so it is as sure as the calculated order and structure."}, "notes": ["The remaining notes are on the crystal's structure and ground state.", "r²SCAN can give a metal moments that are too large, or that the real one lacks, and can choose the wrong order."], "structure": {"cell": {"a": 4.089, "c": 15.967}, "sites": [["Y", "2a", 0, 0, 0], ["Mn", "4e", 0, 0, 0.2418], ["Ga", "2b", 0, 0, 0.5], ["Ga", "8g", 0, 0.5, 0.141]], "relaxed_in": "r²SCAN", "starting_structure": "a calculated one from the Alexandria database"}, "values": {"is_altermagnet": false, "largest_spin_moment_within_a_sphere_μB": 3.47}, "ground_state": {"method": "r²SCAN", "program": "dft", "energy_above_hull_meV_per_atom": 54, "magnetic_order": "antiferromagnetic"}, "notes_on_the_results": {"notes": ["In the calculated order, spins are parallel out to 6.47 Å, and opposed in all of the Mn–Mn pairs at 7.72 Å and in none at 8.18 Å. The real crystal's pattern can be another.", "It isn't an altermagnet, since a translation takes one spin's atoms to the other's, which makes the two spins' bands the same at every k-point. None of the orders that were searched is one."]}}